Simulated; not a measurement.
{"formula": "V5FeSi2", "space_group": "P-4m2", "property": "magnetic moments under pressure", "method": {"name": "r²SCAN, from cells of slightly less and more volume with the shape and atoms relaxed, at 0 K", "program": "dft", "known_error": "In our tests of r²SCAN on three strongly magnetic metals, the net moment's fall with pressure was within 12% of the measured one in two of them, but three times too small in YFe₂, and in 29 crystals whose d ln m/d ln V was 1 or more, another meta-GGA found no magnetic order in half, and typically differed by a factor of two in the rest."}, "notes": ["The remaining notes are on the crystal's structure and ground state.", "r²SCAN can give a metal moments that are too large, or that the real one lacks, and can choose the wrong order."], "values": {"log_moment_slope_with_log_volume": 8.78, "hydrostatic_bulk_modulus_GPa": 194}, "structure": {"cell": {"a": 4.609, "c": 4.635}, "sites": [["V", "1a", 0, 0, 0], ["V", "4k", 0.2503, 0.5, 0.2488], ["Fe", "1d", 0, 0, 0.5], ["Si", "2g", 0, 0.5, 0.7523]], "relaxed_in": "r²SCAN", "starting_structure": "a guess, made by putting other elements into another crystal's structure, and relaxing or resizing it with learned potentials"}, "ground_state": {"method": "r²SCAN", "program": "dft", "energy_above_hull_meV_per_atom": 0, "magnetic_order": "antiferromagnetic"}, "notes_on_the_results": {"notes": ["With 2% less and more volume (steps of 0.02 in ln V), and the shape and atoms relaxed, in the same magnetic order, the pressure changes by +4.04 and −3.71 GPa, which is a bulk modulus of 194 GPa. Each 1% of volume changes a by 0.34% and c by 0.33%.", "The integral of the spin density's size, which is 0.23 μB per atom, changes by −18.62% when squeezed and by +16.49% when stretched, so d ln m/d ln V is 8.78."]}, "run_times": {"this_property": ["r²SCAN relaxation in a fixed cell, 5 runs (16 atoms, 486 k-points, spin-polarised): from 26 s (1 step) to 88 s (4 steps) on 16 vCPUs (AMD EPYC), summing to 4.9 min."]}}